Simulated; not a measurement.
{"formula": "GaSe", "space_group": "C2/m", "property": "point defect", "of": {"defect": "I on Se's site", "site": ["Se", "4i", 0.0441, 0, 0.3296]}, "method": {"name": "HSE06 supercell at one k-point, with the atoms held where r²SCAN+rVV10 left them after a search in PBEsol, and corrected for its size", "program": "VASP 6.6.1, with our DFT code for the band gap and the permittivities, and pydefect 0.10.1 for the correction"}, "notes": ["Charges from +1 to −3 were calculated, in a supercell of 48 atoms whose images lie 10.0 Å apart. There, at one mean-value k-point, away from Γ, VASP relaxed 22 defect structures with PBEsol, and then, with r²SCAN+rVV10, the best at each charge that the defect held. A relaxation stops, often at its first step in the second functional, once it is predicted to gain under 4 meV more in the first or 8 meV in the second, and that gain is counted. One that runs out of steps may have up to 50 meV left. The size correction (after Kumagai and Oba) uses a static permittivity of 6.2 to 11.2 by axis. Of three sites it is on the one that is lowest at a charge of +1, by 0.06 and 0.20 eV in PBEsol. Its other charges were started only there, and on another site its levels may differ.", "Only the nearest neighbours are listed, so longer bonds may be left out.", "The remaining notes are on the crystal's structure and ground state.", "The gap in r²SCAN+rVV10 is typically 20 to 30% too narrow, by our tests."], "values": {"host_band_gap_eV": 2.15, "stable_charges": [1, -1], "further_charges_may_be_stable": true, "transition_levels": [{"charges": "+1/-1", "above_valence_band_eV": 2.01, "below_conduction_band_eV": 0.15}]}, "structure": {"cell": {"a": 16.601, "b": 3.757, "c": 9.818, "beta": 104.74}, "sites": [["Ga", "4i", 0.0665, 0, 0.0876], ["Ga", "4i", 0.2539, 0, 0.699], ["Ga", "4i", 0.3623, 0, 0.5754], ["Se", "4i", 0.0441, 0, 0.3296], ["Se", "4i", 0.3438, 0, 0.3202], ["Se", "4i", 0.3423, 0, 0.9418]], "relaxed_in": "r²SCAN+rVV10", "starting_structure": "a calculated one from the Alexandria database"}, "ground_state": {"method": "r²SCAN+rVV10", "program": "our DFT code", "energy_above_hull_meV_per_atom": 17, "magnetic_order": "none"}, "notes_on_the_results": {"notes": ["VASP then ran HSE06 on four of the defect's structures and on the perfect cell, with the atoms held. Those are the states that were stable in r²SCAN or might become so, and the hybrid hasn't tested any other charge. The valence-band top is the perfect cell's highest level, moved by r²SCAN's step from its k-point to the true top, and the gap of 2.2 eV is HSE06's by our DFT code.", "As the Fermi level rises through the gap, the defect's charge goes from +1 to −1. (+1/−1) lies 2.01 eV above the valence-band top and 0.15 eV below the conduction-band bottom. It takes more than one electron at once, but there the charge 0 lies 0.07 eV higher, so near that a negative U isn't shown.", "Counting from the valence-band top, the study from r²SCAN+rVV10's energies, in the same gap, has (+1/−1) at 1.83 eV.", "At a charge of +1, it has 3 Ga at 2.76 to 2.84 Å, where Se had 3 Ga at 2.46 to 2.50 Å. At a charge of −1, it has 2 Ga at 2.71 to 2.77 Å, where Se had 3 Ga at 2.46 to 2.50 Å (of which 1 Ga is now 3.54 Å away), and one Ga atom has moved 1.0 Å away from the defect's site.", "The remaining notes are on the crystal's structure and ground state.", "The crystal lies 17 meV per atom above another structure of this formula, a measured one (COD 2105478) in space group P-6m2."], "on_the_method": {"known_error": "Twenty donors' levels were 0.13 eV from measured ones on average, but the eight deeper than 0.1 eV were 0.3 off and the worst 1.2."}}, "run_times": {"this_property": ["Our DFT code, r²SCAN single point, 2 runs (12 atoms): 20 s (36 k-points) and 36 s (144 k-points) on 4 vCPUs (AMD EPYC).", "Our DFT code, r²SCAN single point with band energies (12 atoms, 36 k-points, bands at 61 k-points): 8 s on 16 vCPUs (AMD EPYC).", "Our DFT code, r²SCAN single point with band energies (12 atoms, 36 k-points, bands at 5 k-points): 16 s on 4 vCPUs (AMD EPYC).", "Our DFT code, HSE06 single point with band energies (12 atoms, 36 k-points, bands at 3 k-points): 1.9 min on 16 vCPUs (Intel Xeon).", "Our DFT code, r²SCAN single point with band energies (12 atoms, 60 k-points, bands at 4 k-points): 12 s on 4 vCPUs (Intel Xeon).", "Our DFT code, r²SCAN DFPT Γ-point phonons, permittivity and Born charges with their ground state (12 atoms, 60 k-points, further k-points of its own for the field's response): 95 s on 16 vCPUs (Intel Xeon).", "pydefect, finite-size charge corrections, 26 runs: 2 to 4 s each on 4 vCPUs, summing to 61 s.", "Its runs, timed or not, include those on the perfect crystal, and the semilocal search for the defect's structures."]}}